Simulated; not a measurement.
{"formula": "Zr2P", "space_group": "Pnma", "property": "plasma frequency and Fermi velocity", "method": {"name": "r²SCAN", "program": "The DFT code and BoltzTraP2 26.3.1", "known_error": "In our tests on 28 metals, its plasma frequencies missed the measured ones by 13% in the median and were mostly too high, most of all in the magnets Fe and FeSn, at 1.7 and 2.6 times the measured."}, "notes": ["BoltzTraP2 interpolated the bands from 1092 irreducible k-points. The sums over the Fermi surface are at 300 K, without spin–orbit coupling. The plasma frequency is Drude's, unscreened. All electrons are taken to have one mean free path λ, which isn't calculated. Correlations that make electrons heavier are left out."], "caution": "The crystal's structure or ground state is in some doubt; see the notes after the results.", "structure": {"cell": {"a": 7.034, "b": 3.666, "c": 8.733}, "sites": [["Zr", "4c", 0.0283, 0.25, 0.1713], ["Zr", "4c", 0.1441, 0.25, 0.5601], ["P", "4c", 0.2621, 0.25, 0.8548]], "relaxed_in": "r²SCAN", "starting_structure": "a calculated one from the Alexandria database"}, "values": {"plasma_frequency_eV": 2.63, "rms_fermi_velocity_1e5_m_per_s": 2.5, "resistivity_times_mean_free_path_1e-16_ohm_m2": 19.5, "lowest_plasma_frequency_eV": 2.32, "highest_plasma_frequency_eV": 3.06, "resistivity_times_mean_free_path_along_best_axis_1e-16_ohm_m2": 14.8, "resistivity_times_mean_free_path_along_worst_axis_1e-16_ohm_m2": 24.1}, "ground_state": {"method": "r²SCAN", "program": "dft", "energy_above_hull_meV_per_atom": 20, "magnetic_order": "none"}, "notes_on_the_results": {"notes": ["The plasma frequency is 3.06 eV along b, 2.45 along c and 2.32 along a, with a root mean square of 2.63. On their own k-mesh, these sums have 0.79 states per eV and atom at the Fermi level.", "The resistivity times λ is 14.8 × 10⁻¹⁶ Ω m² along b, 22.3 along c and 24.1 along a, with a harmonic mean of 19.5.", "The remaining notes are on the crystal's structure and ground state.", "Another structure of this formula, one built by analogy with a form of Hf₂P, in space group Pnnm, lies 18 meV per atom below the crystal.", "Another structure of this formula, one from the Materials Project in space group Cmmm, lies 14 meV per atom below the crystal."]}, "run_times": {"this_property": ["r²SCAN single point with band energies, 7 runs (12 atoms, 192 k-points): from 9 s (bands at 69 k-points) to 44 s (bands at 420 k-points) on 16 vCPUs, summing to 2.5 min.", "BoltzTraP2, band interpolation and Boltzmann transport, 4 runs (12 atoms): from 3 s (8 bands, 69 irreducible k-points) to 11 s (9 bands, 1,092 irreducible k-points) on 4 vCPUs (AMD EPYC), summing to 22 s.", "Together these used 42 vCPU-minutes."]}}